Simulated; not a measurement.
{"material": "amorphous Sn₄₉In₃₄Mg₁₇ oxide", "nominal_atomic_percent": {"In": 12.78, "Mg": 6.39, "O": 62.41, "Sn": 18.42}, "how_its_cells_were_made": "The learned potential PET-MAD-S 1.6 cooled 6 melts of about 97 atoms (starting temperature 3500 to 3800 K) at 77 to 240 K/ps, with its pressure corrected to DFT's, to 45% of their starting temperature, and then to 300 K in a few ps. VASP, in r²SCAN+rVV10 without spin, then relaxed each glass's atoms and volume at 0 K. Springs kept the hot anions from pairing. So fast a quench leaves more disorder than a real glass has, and the composition may really crystallise or unmix.", "cell": "Number 4 of 6. One cell's values scatter about the glass's.", "atoms_in_the_cell": {"In": 12, "Mg": 6, "O": 60, "Sn": 18}, "structure": {"method": "A learned potential's quench, last relaxed in r²SCAN+rVV10 by our DFT code.", "cubic_cell_side_angstrom": 10.686, "positions_angstrom": {"In": [[2.06, 1.63, 3.43], [4.22, 0.48, 1.25], [3.24, 4.31, 9.04], [10.55, 10.33, 0.85], [1.45, 6.25, 0.93], [2.37, 4.16, 5.92], [6.83, 10.67, 3.71], [4.66, 3.93, 1.29], [1.56, 10.24, 6.55], [10.59, 7.11, 5.76], [4.66, 10.4, 8.06], [9.4, 7.67, 9.45]], "Mg": [[0.37, 4.99, 8.57], [4.03, 9.55, 4.43], [9.05, 5.25, 0.65], [5.49, 4.8, 6.79], [7.92, 2.64, 4.78], [1.34, 1.55, 8.81]], "O": [[5.79, 1.3, 7.43], [8.35, 3.9, 3.02], [9.11, 6.37, 4.36], [0.3, 9.04, 5.33], [5.28, 4.95, 3.13], [1.54, 2.52, 6.99], [5.6, 0.33, 9.95], [3.25, 2.81, 4.61], [6.64, 4.17, 8.41], [8.09, 1.55, 8.96], [5.83, 8.2, 10.36], [5.15, 5.81, 0.41], [4.51, 5.91, 8.32], [9.84, 3.39, 0.74], [8.64, 0.47, 0.69], [2.96, 6.67, 2.3], [8.43, 9.22, 3.73], [1.03, 5.53, 4.91], [9.72, 3.75, 7.75], [4.56, 3.02, 9.96], [4.96, 8.42, 7.47], [2.03, 5.52, 7.59], [8.61, 1.29, 6.1], [1.33, 3.43, 9.41], [4.14, 3.39, 7.08], [1.94, 8.34, 7.64], [4.94, 8.2, 2.81], [2.64, 0.01, 8.6], [8.36, 9.12, 6.52], [10.64, 6.07, 10.17], [6.15, 10.47, 1.77], [0.65, 0.89, 5.08], [8.04, 9.33, 9.06], [6.89, 6.59, 7.43], [6.74, 2.86, 0.71], [3.34, 9.46, 0.48], [2.62, 4.57, 0.54], [6.07, 1.86, 4.49], [6.21, 6.91, 4.77], [10.39, 6.01, 2.09], [8.08, 5.96, 9.71], [1.09, 3.5, 2.72], [0.31, 0.83, 2.52], [9.83, 3.41, 5.02], [7.23, 4.42, 5.68], [3.55, 0.13, 6.07], [1.14, 1.1, 0.01], [8.64, 8.47, 0.71], [5.83, 9.72, 5.2], [4.02, 5.59, 5.64], [0.04, 8.87, 2.48], [8.51, 1.24, 3.37], [7.69, 6.34, 2.05], [3.23, 7.94, 5.16], [3.26, 2.29, 1.57], [0.27, 9.04, 9.95], [9.77, 6.47, 7.55], [10.58, 0.48, 7.77], [2.8, 7.19, 10.22], [3.43, 0.11, 3.16]], "Sn": [[3.37, 7.06, 7.0], [1.28, 2.98, 0.73], [7.15, 9.82, 0.14], [8.25, 5.02, 7.47], [8.44, 2.26, 1.6], [9.08, 7.68, 2.54], [7.18, 5.43, 3.78], [6.3, 2.3, 9.3], [4.3, 7.65, 0.99], [10.39, 4.66, 3.62], [6.14, 6.37, 9.44], [4.6, 1.88, 5.8], [6.64, 8.23, 6.21], [2.18, 8.98, 9.58], [4.23, 6.62, 3.89], [8.52, 0.08, 7.7], [10.36, 2.22, 6.47], [10.14, 10.34, 3.93]]}}, "density": {"method": "The volume that VASP's r²SCAN+rVV10 gave after the learned potential's quench.", "known_error": "It was 4% from the measured density (root mean square) in 45 oxide glasses and dense films.", "g_per_cm3": 6.29}, "thermal_conductivity": {"method": "Calculated by the harmonic theory of Allen and Feldman, in r²SCAN+rVV10 without spin, by our plane-wave PAW DFT code. That relaxed the cell's atoms again at its volume, to 0.003 eV/Å, and found its force constants by perturbation theory, at 500 eV and Γ. They were interpolated to 4×4×4 wavevectors, with the long-ranged forces of the Born charges. A mode's diffusivity sums its couplings to the others by the heat flux, and we gave that sum's delta function a Gaussian's standard deviation of 1.2 meV, which is four spacings of the lower half of the modes. The modes have Bose–Einstein statistics, and the structure is frozen at every temperature. Anharmonicity, the long free paths of sound waves, any electrons' heat and a film's interfaces are left out.", "known_error": "It usually reads low, and it failed its check on films. For about 55 bulk oxide glasses at room temperature, it gave a median 0.8 of the measured value, and 0.65 to 1.1 for eight in ten. About a quarter of those were measured as diffusivities, which we multiplied by our own heat capacities. For 19 oxide and nitride films the median was 0.8 too, but that range was 0.5 to 1.6, and it predicted the changes between one laboratory's films no better than assuming none. In–Zn and In–Ga–Zn oxides read 0.45 to 0.75, and no oxide of Hf or Zr could be checked. Other temperatures are nearly unchecked, and the cold values can be much lower still, as Si₃N₄'s was at 100 K.", "at_300_k_w_per_m_k": 0.786, "along_x_y_and_z_at_300_k_w_per_m_k": [0.748, 0.8, 0.811], "by_temperature_w_per_m_k": {"100 K": 0.414, "150 K": 0.558, "200 K": 0.662, "250 K": 0.735, "300 K": 0.786, "400 K": 0.849, "500 K": 0.883, "600 K": 0.904}}, "dielectric_response": {"method": "Perturbation theory in r²SCAN+rVV10 by our DFT code, on a shifted 2×2×2 mesh, with the ions' part from the harmonic modes at Γ. One soft mode can dominate that part in a cell.", "known_error": "These weren't themselves checked against measurements. In 356 oxide cells both constants were a median 2% above those of a method in VASP, whose static constant erred by about 25% against measured oxides. That one was 1.6 to 1.8 times too high for five of nine films with much La or Zr, and only 0.4 to 0.6 of the four highest measured constants, those of Nb₂O₅, SrTa₂O₆, LaLuO₃ and a bismuth borate.", "electronic_dielectric_constant": 4.2, "static_dielectric_constant": 13.1, "mean_born_charges_e": {"In": 3.33, "Mg": 2.08, "O": -2.07, "Sn": 3.99}}, "notes_on_the_results": {"remarks": ["1 of the 6 melts showed Bragg peaks at first, and ended amorphous only when cooled again, faster."]}, "run_times": ["r²SCAN+rVV10 relaxation, perturbation theory with a field and Allen–Feldman sums in our DFT code (96 atoms): 560 s on 16 vCPUs (AMD EPYC)."]}